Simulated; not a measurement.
{"material": "amorphous SiO₂/largely crystalline HfO₂ with an oxide layer of 50% Mg and 50% Sr", "family": "dipole layers between amorphous silica and largely crystalline hafnia", "design": {"dopant": "Mg", "codopant": "Sr", "share": 50}, "added_cations_1e14_per_cm2": {"Mg": 3.63, "Sr": 3.63}, "method": "Learned potentials made this structure. NEP89 quenched the two films, and PET-MAD relaxed them, and then, with every mass set to 25 u, melted the middle of the stack at 5000 K, held it at 3200 K for 4.5 ps, cooled it to 1400 K in 9 ps and then to 100 K, and relaxed it. r²SCAN at 500 eV (PAW, Γ point, dipole correction) then relaxed it for up to 12 steps, towards 0.12 eV/Å. Atoms tagged 0 stayed where the potentials put them, and those tagged 2 moved as one body. The undoped stacks' and crystalline oxides' values were calculated beforehand in the DFT code, with the same PAW files. A threshold shift is the vacuum step of a blank, which is the same stack with a layer of HfO₂, less this stack's.", "check_against_measurements": "This method missed its check: for six elements, differences between mean shifts were 0.32 V off, where 0.25 was allowed and predicting no change gives 0.44. That supports a large change's direction, and not its size. The other quantities are unchecked. Measured with Sr alone, in other stacks: the most negative of five caps of unknown dose (Kirsch et al., Applied Physics Letters, 2008), whose shifts were 0.25 to 0.6 V in size (Sivasubramani et al., VLSI Symposium 2007).", "limits": "There is no silicon channel, gate metal or fixed charge, and the layer was put at the interface by hand. The potentials have no explicit long-range electrostatics. PET-MAD's energies favour large dipoles more than r²SCAN's do, so it probably exaggerates differences between layers. The slab's free faces can set its gap. The melt's height is fixed by an assumed volume for each oxide, which the added thickness mostly repeats.", "note": "This is one small glass. Its step scatters from glass to glass by 0.6 to 1.2 V, depending on the layer, so only the mean of many is a prediction. A state's shares are as the DFT code divides it among the atoms, and another division would give other shares.", "zero_of_the_shifts": "The blank only adds HfO₂ to HfO₂, which should shift nothing, yet its vacuum step lies 0.26 ± 0.05 V from that of the stack with no layer, for an unknown cause. So the zero of these shifts is unsure by about that much, and those from the blank were mostly more negative than the measured ones.", "threshold_shift_of_all_cells_V": {"mean": -0.717, "standard_error": 0.08, "cells": 128, "mean_from_the_stack_with_no_layer": -0.452}, "r2SCAN": {"vacuum_step_hafnia_less_silica_eV": -0.838, "slab_gap_eV": 4.345, "highest_filled_state_shares": {"Si": 0.01, "O": 0.94, "Hf": 0.02, "Sr": 0.02, "Mg": 0.01}, "lowest_empty_state_shares": {"Si": 0.11, "O": 0.6, "Hf": 0.04, "Sr": 0.17, "Mg": 0.09}, "threshold_shift_V": -1.003, "largest_force_left_eV_per_angstrom": 0.067, "dopants": {"Mg": {"effective_coordination_number": 3.88, "oxygen_bond_angstrom": 1.971, "share_of_its_oxygens_on_Si": 0.46, "share_of_its_oxygens_on_Hf": 0.46}, "Sr": {"effective_coordination_number": 4.75, "oxygen_bond_angstrom": 2.538, "share_of_its_oxygens_on_Si": 0.47, "share_of_its_oxygens_on_Hf": 0.53}}, "Si_O_Si_bridges": 43, "oxygens_on_one_Si": 10, "O_O_bonds": 0}, "structure_from_the_learned_potentials": {"cell_angstrom": [10.5, 10.5, 29.0], "elements": "Si O O O O Si Si O O O Si O Si O O Si Si O Si Si O O O O O O O Si O O Si O O O O O O O Si O Si Si O O Si O Si O O O O Si O O O O Si O O O Si O O Si O O Si O O Si Si Si O O O O Hf O O Hf Hf O O O O O Hf O O O O O Hf O O O Hf O O O O O O Hf O O Hf Hf Hf O O O O O Hf O O Hf Hf Hf O O Hf O O Hf O O O O Hf Hf O O Hf O Hf O Hf Hf O Hf Hf O O O Sr O Sr Mg O Sr Mg O Mg O O Mg Sr O", "tags": "1111101001001000110101010100110100111100100110101001001000011110010110111121112112111211121211222122111121221212211111122222212121221122221222221111111111111111", "positions_angstrom": [[7.455, 5.426, 11.422], [6.909, 7.962, 13.687], [1.153, 8.158, 11.524], [8.714, 6.486, 14.933], [8.855, 6.26, 11.166], [1.683, 9.349, 6.159], [9.11, 7.124, 9.806], [3.358, 4.165, 8.755], [4.925, 0.256, 5.917], [9.203, 8.668, 10.447], [9.61, 0.079, 6.344], [5.833, 0.377, 8.384], [3.233, 2.1, 11.752], [0.012, 7.313, 9.036], [5.95, 8.423, 5.587], [5.747, 9.278, 8.653], [8.087, 2.462, 10.296], [3.483, 3.442, 12.569], [7.364, 8.308, 6.431], [6.094, 1.223, 12.366], [2.105, 6.207, 8.002], [1.683, 6.385, 13.38], [8.967, 1.576, 6.165], [7.44, 5.302, 13.053], [4.511, 8.769, 7.708], [5.427, 8.648, 10.12], [7.072, 8.589, 8.015], [4.584, 9.181, 6.114], [9.558, 2.137, 10.985], [1.663, 1.616, 12.036], [1.116, 0.447, 8.464], [4.446, 1.042, 12.226], [8.209, 4.13, 6.856], [3.106, 8.949, 5.436], [4.137, 4.323, 15.824], [3.71, 7.349, 11.837], [6.867, 1.616, 10.961], [6.772, 10.306, 12.743], [8.014, 2.541, 7.088], [8.266, 6.064, 8.756], [7.281, 6.483, 14.213], [0.682, 6.831, 7.631], [0.907, 7.991, 6.552], [10.319, 10.361, 12.159], [7.218, 9.522, 14.092], [1.533, 2.036, 8.449], [0.006, 1.498, 12.192], [8.243, 2.182, 8.659], [1.862, 5.694, 10.725], [2.145, 10.183, 7.471], [6.48, 2.259, 6.68], [0.155, 9.309, 10.95], [10.131, 0.107, 7.901], [10.202, 5.732, 6.975], [6.314, 2.259, 13.598], [7.892, 6.78, 6.262], [8.597, 5.654, 7.206], [3.987, 2.076, 7.489], [8.492, 9.428, 6.024], [5.929, 6.138, 15.081], [2.114, 6.878, 11.918], [4.049, 6.393, 9.518], [7.659, 4.008, 10.676], [5.31, 1.259, 7.121], [0.48, 10.253, 5.465], [3.458, 2.031, 10.143], [3.064, 2.584, 8.687], [1.042, 10.21, 9.905], [6.154, 6.299, 11.044], [2.675, 5.5, 9.322], [4.84, 7.192, 10.648], [5.608, 4.974, 16.143], [0.511, 8.829, 16.076], [2.107, 5.463, 17.908], [1.997, 9.257, 21.75], [7.275, 7.931, 19.682], [7.201, 9.391, 18.217], [1.888, 0.182, 17.873], [8.995, 9.257, 21.749], [3.709, 9.338, 18.148], [1.972, 6.768, 19.473], [3.747, 8.93, 23.563], [0.677, 4.147, 15.945], [3.819, 5.387, 19.906], [0.228, 0.141, 19.869], [1.993, 1.284, 21.549], [0.267, 4.159, 17.955], [0.285, 5.391, 19.838], [8.81, 8.142, 17.666], [5.496, 4.005, 21.749], [7.355, 2.582, 19.656], [8.997, 4.008, 21.752], [5.514, 6.848, 19.432], [2.054, 8.124, 17.98], [3.746, 1.238, 23.503], [0.245, 6.49, 23.513], [3.748, 10.369, 22.032], [2.184, 2.906, 17.792], [7.246, 6.488, 23.508], [1.997, 4.008, 21.747], [3.78, 7.877, 19.701], [7.195, 0.093, 19.848], [3.731, 0.132, 19.841], [5.477, 1.538, 19.463], [0.249, 3.679, 23.562], [5.421, 5.555, 17.7], [5.496, 7.784, 23.139], [0.245, 10.371, 22.033], [7.4, 4.017, 18.217], [7.245, 3.679, 23.564], [0.274, 2.674, 19.452], [0.245, 8.932, 23.562], [8.994, 1.285, 21.552], [5.519, 8.259, 17.913], [3.753, 4.088, 18.388], [3.44, 1.693, 15.156], [5.481, 3.063, 18.107], [9.081, 1.484, 19.367], [8.991, 6.765, 19.384], [8.995, 7.785, 23.139], [8.997, 6.536, 21.555], [3.748, 6.488, 23.511], [5.496, 2.533, 23.138], [5.494, 1.284, 21.552], [0.246, 1.238, 23.505], [1.975, 1.492, 19.411], [7.244, 8.93, 23.563], [6.452, 10.18, 15.371], [5.494, 6.532, 21.555], [8.968, 0.147, 17.83], [8.996, 2.533, 23.138], [1.995, 7.786, 23.142], [9.002, 2.84, 17.678], [7.187, 5.376, 19.813], [0.246, 5.123, 22.04], [5.497, 9.255, 21.747], [3.747, 5.122, 22.037], [7.247, 1.237, 23.509], [0.277, 9.331, 18.039], [7.247, 5.12, 22.037], [1.995, 6.536, 21.558], [1.996, 2.533, 23.135], [7.247, 10.371, 22.035], [3.746, 3.679, 23.562], [10.105, 2.152, 13.609], [3.694, 2.649, 19.802], [8.202, 1.724, 15.314], [3.525, 9.326, 16.092], [1.699, 10.488, 14.778], [2.39, 3.183, 15.855], [9.041, 5.362, 17.932], [2.41, 7.063, 15.77], [9.268, 8.191, 15.669], [6.893, 3.99, 16.168], [4.551, 2.958, 14.097], [0.165, 7.913, 19.532], [5.427, 0.31, 17.826], [4.733, 0.348, 15.857], [10.268, 4.823, 13.817], [8.749, 9.691, 14.555]]}, "structure_after_r2SCAN": {"cell_angstrom": [10.5, 10.5, 29.0], "elements": "Si O O O O Si Si O O O Si O Si O O Si Si O Si Si O O O O O O O Si O O Si O O O O O O O Si O Si Si O O Si O Si O O O O Si O O O O Si O O O Si O O Si O O Si O O Si Si Si O O O O Hf O O Hf Hf O O O O O Hf O O O O O Hf O O O Hf O O O O O O Hf O O Hf Hf Hf O O O O O Hf O O Hf Hf Hf O O Hf O O Hf O O O O Hf Hf O O Hf O Hf O Hf Hf O Hf Hf O O O Sr O Sr Mg O Sr Mg O Mg O O Mg Sr O", "tags": "1111101001001000110101010100110100111100100110101001001000011110010110111121112112111211121211222122111121221212211111122222212121221122221222221111111111111111", "positions_angstrom": [[7.446, 5.325, 11.32], [6.945, 7.679, 13.45], [1.191, 8.129, 11.52], [8.723, 6.223, 14.759], [8.858, 6.172, 11.143], [1.683, 9.349, 6.159], [9.116, 7.085, 9.817], [3.358, 4.165, 8.755], [4.925, 0.256, 5.917], [9.206, 8.613, 10.476], [9.61, 0.079, 6.344], [5.833, 0.377, 8.384], [3.327, 1.988, 11.703], [0.012, 7.313, 9.036], [5.95, 8.423, 5.587], [5.747, 9.278, 8.653], [8.15, 2.396, 10.277], [3.615, 3.295, 12.554], [7.364, 8.308, 6.431], [6.182, 0.987, 12.279], [2.105, 6.207, 8.002], [1.692, 6.272, 13.311], [8.967, 1.576, 6.165], [7.386, 5.05, 12.916], [4.511, 8.769, 7.708], [5.434, 8.628, 10.114], [7.072, 8.589, 8.015], [4.584, 9.181, 6.114], [9.654, 2.124, 10.914], [1.748, 1.535, 11.967], [1.116, 0.447, 8.464], [4.534, 0.89, 12.087], [8.209, 4.13, 6.856], [3.106, 8.949, 5.436], [4.252, 3.999, 15.621], [3.728, 7.299, 11.833], [7.005, 1.465, 10.943], [6.755, 10.018, 12.598], [8.014, 2.541, 7.088], [8.266, 6.064, 8.756], [7.287, 6.231, 14.062], [0.682, 6.831, 7.631], [0.907, 7.991, 6.552], [10.361, 10.326, 12.103], [7.332, 9.207, 13.881], [1.533, 2.036, 8.449], [0.094, 1.444, 12.112], [8.243, 2.182, 8.659], [1.849, 5.656, 10.706], [2.145, 10.183, 7.471], [6.48, 2.259, 6.68], [0.174, 9.254, 10.923], [10.131, 0.107, 7.901], [10.202, 5.732, 6.975], [6.437, 1.924, 13.571], [7.892, 6.78, 6.262], [8.597, 5.654, 7.206], [3.987, 2.076, 7.489], [8.492, 9.428, 6.024], [5.928, 5.924, 14.923], [2.129, 6.826, 11.884], [4.036, 6.406, 9.499], [7.654, 3.922, 10.565], [5.31, 1.259, 7.121], [0.48, 10.253, 5.465], [3.516, 1.988, 10.097], [3.064, 2.584, 8.687], [1.058, 10.151, 9.871], [6.164, 6.23, 10.948], [2.675, 5.5, 9.322], [4.86, 7.166, 10.632], [5.706, 4.691, 15.929], [0.674, 8.51, 15.788], [2.27, 5.13, 17.614], [2.139, 8.886, 21.434], [7.418, 7.598, 19.354], [7.333, 9.055, 17.865], [2.033, -0.154, 17.554], [9.138, 8.886, 21.433], [3.856, 9.0, 17.863], [2.123, 6.419, 19.176], [3.89, 8.56, 23.247], [0.805, 3.873, 15.701], [3.95, 5.039, 19.614], [0.362, -0.223, 19.545], [2.135, 0.913, 21.233], [0.404, 3.822, 17.703], [0.441, 5.032, 19.528], [8.976, 7.827, 17.372], [5.638, 3.634, 21.433], [7.498, 2.243, 19.364], [9.139, 3.638, 21.436], [5.655, 6.525, 19.151], [2.196, 7.795, 17.698], [3.888, 0.867, 23.187], [0.387, 6.119, 23.197], [3.89, 9.998, 21.716], [2.296, 2.568, 17.51], [7.389, 6.118, 23.192], [2.14, 3.637, 21.431], [3.922, 7.543, 19.409], [7.346, -0.256, 19.512], [3.865, -0.218, 19.538], [5.621, 1.202, 19.16], [0.391, 3.308, 23.246], [5.52, 5.231, 17.472], [5.638, 7.413, 22.823], [0.388, 10.0, 21.717], [7.544, 3.69, 17.944], [7.387, 3.308, 23.248], [0.404, 2.312, 19.169], [0.388, 8.561, 23.246], [9.136, 0.914, 21.236], [5.652, 7.917, 17.609], [3.881, 3.738, 18.099], [3.573, 1.36, 14.936], [5.632, 2.728, 17.811], [9.212, 1.128, 19.058], [9.123, 6.44, 19.081], [9.138, 7.414, 22.823], [9.14, 6.165, 21.239], [3.89, 6.117, 23.195], [5.638, 2.162, 22.822], [5.636, 0.913, 21.236], [0.388, 0.867, 23.189], [2.112, 1.14, 19.1], [7.387, 8.559, 23.247], [6.671, 9.774, 15.265], [5.636, 6.161, 21.239], [9.104, -0.16, 17.477], [9.139, 2.162, 22.822], [2.138, 7.415, 22.826], [9.141, 2.516, 17.39], [7.33, 5.037, 19.515], [0.389, 4.752, 21.724], [5.64, 8.884, 21.431], [3.889, 4.751, 21.721], [7.389, 0.866, 23.193], [0.427, 8.979, 17.753], [7.389, 4.75, 21.721], [2.137, 6.165, 21.242], [2.139, 2.162, 22.819], [7.39, 10.0, 21.719], [3.888, 3.308, 23.246], [10.167, 2.076, 13.518], [3.831, 2.294, 19.5], [8.416, 1.36, 15.172], [3.709, 8.986, 15.793], [1.917, 10.095, 14.518], [2.466, 2.842, 15.569], [9.18, 5.034, 17.644], [2.65, 6.708, 15.54], [9.43, 7.905, 15.376], [7.016, 3.754, 15.895], [4.714, 2.696, 14.017], [0.308, 7.555, 19.238], [5.541, -0.017, 17.539], [4.91, 0.02, 15.585], [10.297, 4.631, 13.692], [8.89, 9.364, 14.215]]}, "run_times": ["melt and quench of 2 cells with the learned potential PET-MAD, 64 runs (160 atoms): 1,977 to 6,755 s each on 4 vCPUs (AMD EPYC, Intel Xeon).", "r²SCAN relaxation, 128 runs (160 atoms): 87 to 1,146 s each on 16 vCPUs (AMD EPYC, Intel Xeon).", "HSE06 single point, 4 runs (160 atoms): 406 to 487 s each on 16 vCPUs (AMD EPYC)."]}